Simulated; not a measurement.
{"formula": "SrRh2Zn3", "space_group": "P6/mmm", "property": "optical response and colour of a metal", "method": {"name": "r²SCAN", "program": "dft", "known_error": "In our tests on 21 metals, its reflectance near 633 nm missed the measured one by 4 percentage points in the median, but by 19 to 28 in copper, TiN and AuAl₂, and in an earlier test by 38 in VN."}, "notes": ["The spectrum is that of independent particles, without local fields or spin–orbit coupling. The free electrons' damping isn't calculated, but taken as 0.1 eV. The transitions between bands are smeared by 0.1 eV, and their lifetimes, which would smooth peaks and dips, are left out.", "A reflectance is a flat surface's at normal incidence, and the colour is that of its mirror reflection in daylight. They and ε are means over polarisations. The film is free-standing and has that mean ε, and the sunlight is AM1.5G. The sphere is far smaller than the wavelength, and a value for a range is a mean over photon energy. The dip is the lowest clear local minimum from 390 to 750 nm, and its place is only rough.", "The lowest plasmon is taken as the first energy at which ε₁ rises through zero with an ε₂ under 2, or under 5 if that zero is sharp. The strongest peak of energy loss can lie far higher."], "structure": {"cell": {"a": 5.599, "c": 3.935}, "sites": [["Sr", "1a", 0, 0, 0], ["Rh", "2c", "1/3", "2/3", 0], ["Zn", "3g", 0.5, 0, 0.5]], "relaxed_in": "r²SCAN", "starting_structure": "a calculated one from the Alexandria database"}, "values": {"unscreened_plasma_energy_of_free_electrons_eV": 3.01, "least_unscreened_plasma_energy_over_polarisations_eV": 2.6, "polarisation_of_plasmon_and_onset": "along c", "lowest_plasmon_eV": 6.08, "interband_onset_eV": null, "reflectance_percent": {"450 nm": 46, "550 nm": 44, "633 nm": 50, "650 nm": 51}, "permittivity_at_633_nm": {"ε1": -2.2, "ε2": 13}, "dip_in_reflectance": {"wavelength_nm": 520, "reflectance_percent": 42}, "interband_ε2": {"0.5 eV": 70, "0.75 eV": 43, "1 eV": 26, "1.25 eV": 30, "1.5 eV": 19, "2 eV": 13, "3 eV": 12, "5 eV": 4.4}, "plasmonic_quality_−ε1/ε2_at_633_nm": 0.16, "colour_CIELAB": {"L*": 73, "a*": 5, "b*": -1, "C*": 5}, "sunlight_absorbed_by_an_opaque_piece_percent": 45, "daylight_through_a_10_nm_film_percent": 35, "width_of_hyperbolic_range_eV": 0.0, "absorption_of_a_small_sphere_in_water_um2_per_um3": {"400 to 700 nm": 16, "700 to 1350 nm": 5.9}, "mean_interband_ε2_from_800_to_2500_nm": 35}, "ground_state": {"method": "r²SCAN", "program": "dft", "energy_above_hull_meV_per_atom": 0, "magnetic_order": "none"}, "notes_on_the_results": {"notes": ["The free electrons' plasma energy is 3.01 eV (2.6 across c and 3.7 along c). The plasmon is given for light polarised along c, where the crystal conducts best. With the transitions between bands, the lowest plasmon lies at 6.08 eV, where that polarisation's ε₁ rises through zero and ε₂, with the free electrons' part, is 1.7. By axis, the lowest plasmons are: none under 8 eV (a zero at 0.83 eV is too damped) across c and 6.08 eV along c.", "For light polarised along c, the ε₂ of the transitions between bands is already over 1 at 0.3 eV, the lowest energy that is looked at, so no onset is given. A clear window, in which it stays under 1 just above the plasmon, is looked for only where the plasmon lies under 5 eV.", "At 633 nm, by axis, ε is 1.8 + 12i across c and −10 + 16i along c. Depending on the polarisation, it reflects 43% across c and 65% along c, a contrast of 23 points by the unrounded values.", "The absorption of a small sphere of it in water has no strong, clear peak between 0.5 and 5 eV, but rises to 97 μm² per μm³ by 5 eV. The sphere's plasmon needs ε₁ near −3.5 and a small ε₂.", "From 1.60 eV to 3.67 eV, ε₁ is negative for one polarisation and positive for another, and that is the widest of several such stretches. But to count as hyperbolic it has to be larger in size than ε₂ in both, and no such range is 0.05 eV wide. Within that stretch it comes nearest at 2.29 eV, where ε is 3.8 + 10i across c and −4.9 + 13i along c."]}, "run_times": {"this_property": ["r²SCAN single point with independent-particle optics (6 atoms, 704 k-points, 88 bands, k·p interpolation between the k-points): 42 s on 4 vCPUs (AMD EPYC)."]}}